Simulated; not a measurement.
{"formula": "Mg2Co5Ge4", "space_group": "Fmmm", "property": "magnetic ground state among collinear orders", "method": {"name": "r²SCAN", "program": "dft", "known_error": "On metals of V to Ni other than oxides and halides in our tests, it told rightly whether a magnet has a net moment or is an antiferromagnet in 82 of 96, made strong magnets' net moments 14% too large on average, and gave moments to 13 of 22 that have no magnetic order. Its competing phases and elements may have used any of our builds. Put on one zero, their energies agreed within 0.13 meV per atom in nine of ten, but about one magnetic run in fifty ended in another state."}, "notes": ["The moments are spins alone, and a site's is that within a sphere whose radius is about 0.4 of its atom's shortest bond.", "A label such as Co1 counts that element's sites, in the structure's order.", "Moments that are too large can reverse the polarisation's sign, as they do in iron.", "r²SCAN puts the magnetic metals Cr, Fe and Co too low in energy beside many of their compounds, so one that has been made can seem unstable, most of all where that element is among its competing phases.", "In our tests r²SCAN made most magnetic metals' net moments too large, a few by over half. A weak moment can be several times too large, and even a large one may not be real."], "caution": "Some of these results are doubtful; see the notes after them.", "values": {"magnetic_order": "ferrimagnetic", "kind_of_order_is_decided_in_this_method": false, "net_moment_μB_per_formula_unit": 0.98, "magnetisation_T": 0.07, "site_moments_μB": {"Co1": 0.75, "Co2": 1.12, "Co3": -0.92}, "spin_polarisation_at_fermi_level_percent": -47, "list_of_orders": [{"order": "the ground state's order (spins opposed in none of the Co1–Co2 pairs at 2.53 Å, none of the Co3–Co3 pairs at 2.56 Å, all of the Co2–Co3 pairs at 3.60 Å, none of the Co2–Co2 pairs at 4.37 Å and none of the Co3–Co3 pairs at 4.37 Å)", "energy_meV_per_magnetic_atom": -11.8}, {"order": "spins opposed in none of the Co3–Co3 pairs at 2.56 Å, all of the Co2–Co3 pairs at 3.60 Å, all of the Co2–Co2 pairs at 4.37 Å and all of the Co3–Co3 pairs at 4.37 Å (0.9 μB on only 4/5 of the Co)", "energy_meV_per_magnetic_atom": -3.6}, {"order": "parallel spins (0.8 μB on only 3/5 of the Co)", "energy_meV_per_magnetic_atom": 0}, {"order": "spins opposed in all of the Co1–Co2 pairs at 2.53 Å, half of the Co3–Co3 pairs at 2.56 Å, all of the Co2–Co3 pairs at 3.60 Å and half of the Co3–Co3 pairs at 4.37 Å (0.7 μB on only 4/5 of the Co)", "energy_meV_per_magnetic_atom": 17.2}]}, "structure": {"cell": {"a": 5.094, "b": 8.807, "c": 14.45}, "sites": [["Mg", "8i", 0, 0, 0.3936], ["Co", "4a", 0, 0, 0], ["Co", "8e", 0.25, 0.25, 0], ["Co", "8f", 0.25, 0.25, 0.25], ["Ge", "16m", 0, 0.16, 0.1299]], "relaxed_in": "r²SCAN", "starting_structure": "a calculated one from the Alexandria database"}, "ground_state": {"method": "r²SCAN", "program": "dft", "energy_above_hull_meV_per_atom": 145}, "notes_on_the_results": {"notes": ["By their coarse meshes of k-points, the list's energies can be several meV off.", "The polarisation is averaged over about 0.1 eV, and is negative since it favours the minority spin.", "The magnetic order is undecided, since the lowest states are too close to rank with confidence. One of them has opposed spins and no net moment, and the values are for another. Spins are parallel out to 2.55 Å, and opposed in all of the Co2–Co3 pairs at 3.61 Å and in none of the Co2–Co2 pairs at 4.40 Å.", "This is the lowest state found from 13 collinear starts. The list's distances and energies, per Co, are from rougher runs with fewer k-points, on the structure relaxed from parallel spins. With the two compared states relaxed and with the full k-points, this state lies 14.1 meV per Co below parallel spins. The list leaves out further states, from +2.6 up."]}}